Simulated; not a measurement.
{"formula": "Pt5Zn2Ge", "space_group": "Pbam", "property": "relaxed structure and formation energy", "method": {"name": "r²SCAN", "program": "our DFT code", "known_error": "On alloys and other crystals with few anions or none in our tests, it missed measured formation enthalpies by 0.05 eV per atom and volumes by 1.5% on average. Its competing phases and elements may have used any of our builds. Put on one zero, their energies agreed within 0.13 meV per atom in nine of ten, but about one magnetic run in fifty ended in another state."}, "notes": ["A learned potential took the relaxation's first steps, and DFT finished it. No distortion of lower symmetry was looked for, except any that an order of spins or orbitals brings, so the crystal may be unstable against one.", "The values with spin–orbit coupling rest on a further run, with no atom moved. All the others leave it out. In our tests on six compounds, our DFT code and VASP differed by 0.01 eV per atom on average in the coupling's effect on the formation energy.", "The hull is built from a list of measured and predicted phases of these elements, in the same method. Most of those were relaxed by a learned potential and then loosely by DFT, which in a few left the potential's cell as it was.", "In our tests the cohesive energies of 22 transition metals missed by 0.4 eV per atom on average, and a compound carries its elements' errors in proportion.", "The states at the Fermi level are averaged over about 0.1 eV.", "A label such as Pt1 counts that element's sites, in the structure's order.", "The formation energy is relative to fcc Pt, hcp Zn and diamond Ge.", "Our list of phases has no other structure of this formula, so none was compared."], "structure": {"cell": {"a": 5.519, "b": 10.621, "c": 4.004}, "sites": [["Pt", "2a", 0, 0, 0], ["Pt", "4g", 0.0717, 0.2645, 0], ["Pt", "4h", 0.1959, 0.6049, 0.5], ["Zn", "4h", 0.1658, 0.8556, 0.5], ["Ge", "2c", 0, 0.5, 0]], "relaxed_in": "r²SCAN", "before_relaxation": {"source": "a calculated one from the Alexandria database", "space_group": "Pbam", "cell": {"a": 5.552, "b": 10.705, "c": 4.063}, "sites": [["Pt", "2a", 0, 0, 0], ["Pt", "4g", 0.0723, 0.2639, 0], ["Pt", "4h", 0.1941, 0.6045, 0.5], ["Zn", "4h", 0.1663, 0.8558, 0.5], ["Ge", "2c", 0, 0.5, 0]]}}, "values": {"formation_energy_eV_per_atom": -0.503, "energy_above_hull_meV_per_atom": 0, "cohesive_energy_eV_per_atom": 4.91, "band_gap_eV": 0.0, "states_at_fermi_level_per_eV_per_atom": 0.16, "unenhanced_sommerfeld_coefficient_mJ_per_K2_per_mol_of_atoms": 0.38, "density_g_per_cm3": 16.68, "volume_Å3_per_atom": 14.67, "magnetic_order": "none", "formation_energy_with_spin_orbit_eV_per_atom": -0.466, "band_gap_with_spin_orbit_eV": 0.0, "states_at_fermi_level_with_spin_orbit_per_eV_per_atom": 0.17, "dimensions_of_bonding": 3, "is_polar": false, "nearest_neighbours_Å": {"Pt–Ge": 2.53, "Pt–Zn": 2.63}, "neighbours": {"Pt1": "4 Zn at 2.68 Å, 2 Ge at 2.76 Å and 6 Pt at 2.84 Å [cuboctahedron]", "Pt2": "1 Ge at 2.53 Å, 4 Zn (2 at 2.65 and 2 at 2.71 Å) and 7 Pt at 2.78 to 2.92 Å [cuboctahedron]", "Pt3": "2 Ge at 2.53 Å, 4 Zn at 2.63 to 2.96 Å and 6 Pt (2 at 2.84, 2 at 2.85 and 2 at 2.92 Å)", "Zn": "10 Pt at 2.63 to 2.96 Å and 2 Ge at 3.12 Å", "Ge": "8 Pt (6 at 2.53 and 2 at 2.76 Å) and 4 Zn at 3.12 Å [distorted cuboctahedron]"}, "shortest_distances_of_other_pairs_Å": {"Zn–Zn": 3.56}, "lowest_mixture_of_other_formulas": [{"formula": "Pt2Ge", "space_group": "I4/mmm", "share_of_atoms": 0.375, "formation_energy_eV_per_atom": -0.428, "structure_is_by_analogy": true}, {"formula": "PtZn", "space_group": "P4/mmm", "share_of_atoms": 0.375, "formation_energy_eV_per_atom": -0.632, "structure_is_from": "the Materials Project"}, {"formula": "Pt3Zn", "space_group": "Pm-3m", "share_of_atoms": 0.25, "formation_energy_eV_per_atom": -0.364, "structure_is_from": "the Materials Project"}], "energy_above_that_mixture_meV_per_atom": -15}, "notes_on_the_results": {"notes": ["The relaxed crystal is itself among the listed phases, one from Alexandria.", "No lower state came from starting with parallel spins.", "Its electrons could fill whole bands, but these overlap the next by at least 0.94 eV."]}, "run_times": {"relaxation_and_ground_state": ["The learned potential PET-MAD, first guess at the structure, which DFT may not use (16 atoms): 9 s on 4 vCPUs (AMD EPYC).", "Our DFT code, r²SCAN single point, 2 runs (16 atoms): 18 s (40 k-points, spin-polarised) and 24 s (140 k-points, light settings) on 4 vCPUs (Intel Xeon).", "Our DFT code, r²SCAN single point, 3 runs (16 atoms): from 7 s to 11 s (both of those: 140 k-points, spin-polarised, light settings) on 16 vCPUs (AMD EPYC), summing to 26 s.", "Our DFT code, r²SCAN relaxation (16 atoms, 180 k-points, 5 steps): 10 s on 16 vCPUs (AMD EPYC).", "Our DFT code, r²SCAN single point with band energies (16 atoms, 192 k-points, bands at 183 k-points): 12 s on 16 vCPUs (AMD EPYC).", "Our DFT code, r²SCAN single point with density of states (16 atoms, 108 k-points, 864-point k-mesh for the density of states): 15 s on 16 vCPUs (AMD EPYC).", "Our DFT code, r²SCAN+SOC single point with density of states (16 atoms, 108 k-points, 864-point k-mesh for the density of states): 60 s on 16 vCPUs (AMD EPYC).", "Together these used 36 vCPU-minutes."]}}